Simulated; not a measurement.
{"formula": "Y2AuZn3Al4", "space_group": "P-4m2", "property": "optical response and colour of a metal", "method": {"name": "r²SCAN", "program": "dft", "known_error": "In our tests on 21 metals, its reflectance near 633 nm missed the measured one by 4 percentage points in the median, but by 19 to 28 in copper, TiN and AuAl₂, and in an earlier test by 38 in VN."}, "notes": ["The spectrum is that of independent particles, without local fields or spin–orbit coupling. The free electrons' damping isn't calculated, but taken as 0.1 eV. The transitions between bands are smeared by 0.1 eV, and their lifetimes, which would smooth peaks and dips, are left out.", "A reflectance is a flat surface's at normal incidence, and the colour is that of its mirror reflection in daylight. They and ε are means over polarisations. The film is free-standing and has that mean ε, and the sunlight is AM1.5G. The sphere is far smaller than the wavelength, and a value for a range is a mean over photon energy. The dip is the lowest clear local minimum from 390 to 750 nm, and its place is only rough.", "The lowest plasmon is taken as the first energy at which ε₁ rises through zero with an ε₂ under 2, or under 5 if that zero is sharp. The strongest peak of energy loss can lie far higher. Over 8 eV ε₁ often grazes zero, so the plasmon can be many eV wide, and another zero could have counted. Its energy hasn't been tested against measurement."], "structure": {"cell": {"a": 4.152, "c": 10.75}, "sites": [["Y", "2g", 0, 0.5, 0.2511], ["Au", "1a", 0, 0, 0], ["Zn", "1b", 0.5, 0.5, 0], ["Zn", "2g", 0, 0.5, 0.6396], ["Al", "1c", 0.5, 0.5, 0.5], ["Al", "1d", 0, 0, 0.5], ["Al", "2g", 0, 0.5, 0.8647]], "relaxed_in": "r²SCAN", "starting_structure": "a calculated one from the Alexandria database"}, "values": {"unscreened_plasma_energy_of_free_electrons_eV": 4.92, "least_unscreened_plasma_energy_over_polarisations_eV": 4.69, "polarisation_of_plasmon_and_onset": "none, as they are those of the mean ε", "lowest_plasmon_eV": 13.66, "interband_onset_eV": null, "reflectance_percent": {"450 nm": 54, "550 nm": 56, "633 nm": 53, "650 nm": 52}, "permittivity_at_633_nm": {"ε1": 3.3, "ε2": 22}, "dip_in_reflectance": {"wavelength_nm": 660, "reflectance_percent": 52}, "interband_ε2": {"0.5 eV": 44, "0.75 eV": 29, "1 eV": 28, "1.25 eV": 23, "1.5 eV": 25, "2 eV": 22, "3 eV": 18, "5 eV": 6.9}, "colour_CIELAB": {"L*": 79, "a*": -1, "b*": 1, "C*": 2}, "sunlight_absorbed_by_an_opaque_piece_percent": 41, "daylight_through_a_10_nm_film_percent": 20, "width_of_hyperbolic_range_eV": 0.0, "absorption_of_a_small_sphere_in_water_um2_per_um3": {"400 to 700 nm": 13, "700 to 1350 nm": 5.7}, "mean_interband_ε2_from_800_to_2500_nm": 28}, "ground_state": {"method": "r²SCAN", "program": "dft", "energy_above_hull_meV_per_atom": 38, "magnetic_order": "none"}, "notes_on_the_results": {"notes": ["The free electrons' plasma energy is 4.92 eV (5.0 across c and 4.7 along c). The mean ε₁ first rises through zero at 1.35 eV, but with an ε₂ of 24 that is too damped to count as a plasmon. The lowest zero that is sharp, or has little loss, is the plasmon at 13.66 eV.", "The mean ε₂ of the transitions between bands is already over 1 at 0.3 eV, the lowest energy that is looked at, so no onset is given. A clear window, in which it stays under 1 just above the plasmon, is looked for only where the plasmon lies under 5 eV.", "At 633 nm, depending on the polarisation, it reflects 53% across c and 51% along c, a contrast of 2 points.", "The absorption of a small sphere of it in water has no strong, clear peak between 0.5 and 5 eV, but rises to 71 μm² per μm³ by 5 eV. The sphere's plasmon needs ε₁ near −3.5 and a small ε₂.", "From 2.18 eV to 2.99 eV, ε₁ is negative for one polarisation and positive for another, and that is the widest of several such stretches. But to count as hyperbolic it has to be larger in size than ε₂ in both, and no such range is 0.05 eV wide. Within that stretch it comes nearest at 2.88 eV, where ε is −2.9 + 18i across c and 0.72 + 17i along c."]}, "run_times": {"this_property": ["r²SCAN single point with independent-particle optics (10 atoms, 324 k-points, 162-point k-mesh for the optics, 111 bands, k·p interpolation between the k-points): 95 s on 4 vCPUs (AMD EPYC)."]}}